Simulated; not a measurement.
{"formula": "ZrRuIr2", "space_group": "P4/mmm", "property": "electric field gradients and quadrupole couplings", "method": {"name": "r²SCAN", "program": "dft", "known_error": "These runs use's own PAW data, which differ from the ground state's."}, "notes": ["The gradients are for atoms at rest. Vzz is the tensor's principal value of largest size. A coupling is the size of eQVzz/h, for the isotope's tabulated quadrupole moment Q (Stone, IAEA, INDC(NDS)-0833, 2021).", "Spin–orbit coupling is left out, which can move the gradients at and beside Ir. In our tests it moved some heavy elements' by next to nothing, and Bi's in Bi₂Se₃ by over half."], "caution": "Some of these results are doubtful; see the notes after them.", "structure": {"cell": {"a": 3.953, "c": 3.942}, "sites": [["Zr", "1a", 0, 0, 0], ["Ru", "1c", 0.5, 0.5, 0], ["Ir", "2e", 0, 0.5, 0.5]], "relaxed_in": "r²SCAN", "starting_structure": "a calculated one from the Alexandria database"}, "values": {"sites": {"Zr": {"Vzz_1e21_V_per_m2": -1.19, "asymmetry": 0.0, "isotope": "91Zr", "quadrupole_coupling_size_MHz": 5.06, "highest_NQR_line_MHz": 1.52}, "Ru": {"Vzz_1e21_V_per_m2": 0.47, "asymmetry": 0.0, "isotope": "101Ru", "quadrupole_coupling_size_MHz": 5.2, "highest_NQR_line_MHz": 1.56}, "Ir": {"Vzz_1e21_V_per_m2": 8.08, "asymmetry": 0.97, "Vzz_axis": "along c", "isotope": "191Ir", "quadrupole_coupling_size_MHz": 160, "highest_NQR_line_MHz": 91.4}}}, "ground_state": {"method": "r²SCAN", "program": "dft", "energy_above_hull_meV_per_atom": 50, "magnetic_order": "none"}, "notes_on_the_results": {"notes": ["By Löwdin's projections in the DFT code, Ir's d orbitals hold 7.92 electrons, and dxy + dx²−y² − (dxz + dyz)/2 − dz² is −0.04, with z along the axis of Vzz. These counts move charge from anions to cations, so they compare only between sites with like neighbours, and to about 0.03 electron. A positive imbalance makes Vzz more positive, but uneven p orbitals, which aren't counted, often outweigh it.", "The gradient at Ir is less sure than the known error says.", "At Zr and Ru, a coarser mesh of k-points may change the gradient by up to a quarter, or by 0.04 × 10²¹ V/m² where it is small.", "Where the asymmetry is near 1, Vzz's sign and axis say little."]}, "run_times": {"this_property": ["r²SCAN single point with electric field gradients (4 atoms, 15,680 k-points): 1.9 min on 4 vCPUs (Intel Xeon).", "r²SCAN single point with electric field gradients on a coarser k-mesh as a check (4 atoms, 6,300 k-points): 49 s on 4 vCPUs (Intel Xeon).", "r²SCAN single point (4 atoms, 3,528 k-points): 13 s on 4 vCPUs (AMD EPYC).", "Together these used 12 vCPU-minutes."]}}